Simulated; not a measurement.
{"material": "amorphous Al₇₀P₃₀ oxide", "nominal_atomic_percent": {"Al": 25.0, "O": 64.29, "P": 10.71}, "how_its_cells_were_made": "The learned potential PET-MAD-S 1.6 cooled 6 melts of about 101 atoms (starting temperature 3600 to 4400 K) at 80 to 96 K/ps, with its pressure corrected to DFT's, to 45% of their starting temperature, and then to 300 K in a few ps. VASP, in r²SCAN+rVV10 without spin, then relaxed each glass's atoms and volume at 0 K. Springs kept the hot anions from pairing. So fast a quench leaves more disorder than a real glass has, and the composition may really crystallise or unmix.", "cell": "Number 6 of 6. One cell's values scatter about the glass's.", "atoms_in_the_cell": {"Al": 25, "O": 65, "P": 11}, "structure": {"method": "A learned potential's quench, last relaxed in r²SCAN+rVV10 by our DFT code.", "cubic_cell_side_angstrom": 10.867, "positions_angstrom": {"Al": [[2.41, 7.25, 7.4], [0.87, 6.18, 10.21], [9.19, 8.09, 4.43], [4.44, 6.72, 4.55], [2.95, 6.15, 1.91], [8.66, 10.26, 6.99], [2.64, 4.12, 5.84], [0.37, 6.9, 2.5], [4.68, 1.77, 4.79], [2.89, 1.7, 6.87], [7.43, 6.59, 6.2], [4.36, 10.71, 2.16], [10.13, 7.9, 7.4], [8.62, 9.62, 9.95], [5.39, 1.28, 10.47], [1.58, 7.78, 4.83], [5.25, 7.61, 1.57], [2.35, 0.67, 0.47], [3.95, 6.72, 9.73], [0.71, 2.88, 10.36], [4.98, 8.01, 6.83], [2.38, 4.71, 8.47], [8.49, 5.07, 3.56], [9.02, 6.19, 9.04], [10.68, 1.42, 2.15]], "O": [[8.02, 7.4, 9.77], [8.01, 2.76, 10.85], [8.9, 6.51, 7.32], [6.68, 4.98, 6.38], [0.77, 1.45, 0.67], [8.39, 6.53, 4.66], [4.97, 9.65, 7.45], [6.87, 9.49, 9.51], [0.15, 2.05, 8.85], [0.17, 10.81, 3.0], [10.28, 3.55, 0.58], [10.55, 6.99, 9.19], [5.6, 7.39, 10.02], [10.81, 7.71, 4.09], [2.62, 2.68, 10.58], [1.23, 6.18, 1.04], [3.32, 7.66, 5.65], [2.89, 3.3, 7.55], [6.7, 4.76, 3.87], [4.83, 0.91, 3.38], [5.87, 7.36, 5.44], [2.9, 0.59, 8.29], [9.29, 9.28, 8.36], [10.5, 5.22, 3.13], [8.68, 4.91, 10.14], [6.75, 0.78, 0.6], [4.56, 6.57, 2.85], [8.28, 4.5, 1.78], [8.34, 8.88, 3.13], [0.29, 2.74, 3.16], [8.87, 0.51, 10.18], [0.84, 7.75, 6.58], [3.15, 2.49, 5.23], [1.03, 4.2, 5.01], [5.6, 0.92, 8.75], [0.98, 4.47, 9.58], [9.35, 3.78, 4.57], [2.22, 6.6, 9.19], [0.61, 10.54, 8.17], [2.25, 5.52, 6.89], [8.76, 9.19, 0.74], [2.47, 10.69, 2.1], [3.79, 7.04, 0.6], [9.49, 7.07, 1.81], [5.05, 9.21, 2.03], [9.61, 0.87, 7.09], [1.1, 1.49, 6.57], [5.93, 2.88, 5.27], [4.17, 6.99, 7.96], [8.96, 1.27, 1.75], [4.67, 0.96, 6.44], [2.06, 6.6, 3.44], [7.02, 0.05, 6.87], [2.51, 8.96, 8.12], [9.12, 8.9, 5.98], [3.79, 4.78, 9.74], [0.99, 8.66, 1.93], [4.11, 0.57, 0.52], [1.98, 10.22, 10.22], [6.65, 7.7, 7.71], [5.09, 2.99, 10.82], [4.46, 4.94, 5.12], [7.05, 7.42, 1.51], [1.94, 9.44, 4.17], [3.46, 4.41, 1.35]], "P": [[1.34, 9.83, 2.83], [3.75, 3.72, 0.04], [8.18, 1.25, 0.46], [5.6, 0.16, 7.43], [0.13, 1.12, 7.66], [5.99, 4.38, 5.16], [2.08, 10.25, 8.71], [8.38, 8.13, 1.78], [8.85, 4.02, 0.49], [10.78, 3.96, 4.02], [6.72, 7.99, 9.23]]}}, "density": {"method": "The volume that VASP's r²SCAN+rVV10 gave after the learned potential's quench.", "known_error": "It was 4% from the measured density (root mean square) in 45 oxide glasses and dense films.", "g_per_cm3": 2.66}, "thermal_conductivity": {"method": "Calculated by the harmonic theory of Allen and Feldman, in r²SCAN+rVV10 without spin, by our plane-wave PAW DFT code. That relaxed the cell's atoms again at its volume, to 0.003 eV/Å, and found its force constants by perturbation theory, at 500 eV and Γ. They were interpolated to 4×4×4 wavevectors, with the long-ranged forces of the Born charges. A mode's diffusivity sums its couplings to the others by the heat flux, and we gave that sum's delta function a Gaussian's standard deviation of 1.5 meV, which is four spacings of the lower half of the modes. The modes have Bose–Einstein statistics, and the structure is frozen at every temperature. Anharmonicity, the long free paths of sound waves, any electrons' heat and a film's interfaces are left out.", "known_error": "It usually reads low, and it failed its check on films. For about 55 bulk oxide glasses at room temperature, it gave a median 0.8 of the measured value, and 0.65 to 1.1 for eight in ten. About a quarter of those were measured as diffusivities, which we multiplied by our own heat capacities. For 19 oxide and nitride films the median was 0.8 too, but that range was 0.5 to 1.6, and it predicted the changes between one laboratory's films no better than assuming none. In–Zn and In–Ga–Zn oxides read 0.45 to 0.75, and no oxide of Hf or Zr could be checked. Other temperatures are nearly unchecked, and the cold values can be much lower still, as Si₃N₄'s was at 100 K.", "cautions": ["Some of these results are doubtful; see the notes after them."], "at_300_k_w_per_m_k": 0.991, "along_x_y_and_z_at_300_k_w_per_m_k": [0.984, 0.956, 1.03], "by_temperature_w_per_m_k": {"100 K": 0.425, "150 K": 0.631, "200 K": 0.788, "250 K": 0.904, "300 K": 0.991, "400 K": 1.1, "500 K": 1.17, "600 K": 1.21}, "notes_on_the_results": {"cautions": ["In this cell, some interpolated modes away from Γ are imaginary, and are left out."]}}, "dielectric_response": {"method": "Perturbation theory in r²SCAN+rVV10 by our DFT code, on a shifted 2×2×2 mesh, with the ions' part from the harmonic modes at Γ. One soft mode can dominate that part in a cell.", "known_error": "These weren't themselves checked against measurements. In 356 oxide cells both constants were a median 2% above those of a method in VASP, whose static constant erred by about 25% against measured oxides. That one was 1.6 to 1.8 times too high for five of nine films with much La or Zr, and only 0.4 to 0.6 of the four highest measured constants, those of Nb₂O₅, SrTa₂O₆, LaLuO₃ and a bismuth borate.", "electronic_dielectric_constant": 2.4, "static_dielectric_constant": 6.38, "mean_born_charges_e": {"Al": 2.78, "O": -1.66, "P": 3.47}}, "run_times": ["r²SCAN+rVV10 relaxation, perturbation theory with a field and Allen–Feldman sums in our DFT code (101 atoms): 356 s on 16 vCPUs (AMD EPYC)."]}